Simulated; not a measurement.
{"formula": "Ba3Al3As5", "space_group": "R-3c", "property": "point defect", "of": {"defect": "Si on Al's site", "site": ["Al", "36f", 0.0315, 0.4767, 0.0489]}, "method": {"name": "HSE06 supercell at one k-point, with the atoms held where r²SCAN+rVV10 left them after a search in PBEsol, and corrected for its size", "program": "VASP 6.6.1, with our DFT code for the band gap and the permittivities, and pydefect 0.10.1 for the correction"}, "notes": ["Only the nearest neighbours are listed, so longer bonds may be left out.", "The remaining notes are on the crystal's structure and ground state.", "The gap in r²SCAN+rVV10 is typically 20 to 30% too narrow, by our tests."], "caution": "Some of these results are doubtful; see the notes after them.", "values": {"host_band_gap_eV": 1.95, "stable_charges": [1, -1], "further_charges_may_be_stable": true, "transition_levels": [{"charges": "+1/-1", "above_valence_band_eV": 1.44, "below_conduction_band_eV": 0.51}]}, "structure": {"cell": {"a": 14.969, "c": 29.713}, "sites": [["Ba", "6a", 0, 0, 0.25], ["Ba", "12c", 0, 0, 0.1017], ["Ba", "36f", 0.0243, 0.472, 0.3272], ["Al", "18e", 0.271, 0, 0.25], ["Al", "36f", 0.0315, 0.4767, 0.0489], ["As", "18e", 0.6306, 0, 0.25], ["As", "36f", 0.0393, 0.2237, 0.9313], ["As", "36f", 0.0633, 0.1988, 0.3117]], "relaxed_in": "r²SCAN+rVV10", "starting_structure": "a measured one from the Crystallography Open Database"}, "ground_state": {"method": "r²SCAN+rVV10", "program": "our DFT code", "energy_above_hull_meV_per_atom": 0, "magnetic_order": "none"}, "notes_on_the_results": {"notes": ["Charges from +1 to −1 were calculated, in a supercell of 66 atoms whose images lie 13.1 Å apart. There, at one mean-value k-point, away from Γ, VASP relaxed twelve defect structures with PBEsol, and then, with r²SCAN+rVV10, the best at each charge that the defect held. A relaxation stops, often at its first step in the second functional, once it is predicted to gain under 4 meV more in the first or 8 meV in the second, and that gain is counted. One that runs out of steps may have up to 50 meV left. The size correction (after Kumagai and Oba) uses a static permittivity of 16.1. Of two sites it is on the one that is lowest at a charge of +1, by 0.13 eV in PBEsol. Its other charges were started only there, and on another site its levels may differ.", "VASP then ran HSE06 on four of the defect's structures and on the perfect cell, with the atoms held. Those are the states that were stable in r²SCAN or might become so, and the hybrid hasn't tested any other charge. The valence-band top is the perfect cell's highest level, moved by r²SCAN's step from its k-point to the true top, and the gap of 1.9 eV is HSE06's by our DFT code.", "As the Fermi level rises through the gap, the defect's charge goes from +1 to −1. (+1/−1) lies 1.44 eV above the valence-band top and 0.51 eV below the conduction-band bottom. It takes more than one electron at once, but there the charge 0 lies 0.06 eV higher, so near that a negative U isn't shown.", "Counting from the valence-band top, the study from r²SCAN+rVV10's energies, in the same gap, has (+1/0) at 1.34 eV; (0/−1) at 1.46 eV. That study's energy at a charge of 0 isn't plain r²SCAN's, whose self-interaction tends to spread a carrier. The trapped electron's energy is taken from its orbital, as calculated in the same structure without that carrier. Not all of that study's levels are settled.", "At a charge of +1, it has 4 As at 2.33 to 2.45 Å, where Al had 4 As at 2.41 to 2.56 Å. At a charge of −1, it has 3 As at 2.38 to 2.50 Å, where Al had 4 As at 2.41 to 2.56 Å (of which 1 As is now 3.26 Å away), and lies 0.4 Å off the site.", "With self-interaction taken out, the study in r²SCAN traps an electron 0.60 eV from the conduction-band bottom, at a charge of 0. Methods can differ by half an eV or more on such a carrier, even on one structure."], "on_the_method": {"known_error": "Twenty donors' levels were 0.13 eV from measured ones on average, but the eight deeper than 0.1 eV were 0.3 off and the worst 1.2."}}, "run_times": {"this_property": ["Our DFT code, r²SCAN single point, 2 runs (66 atoms): 17 s (9 k-points) and 25 s (3×3×3 k-mesh) on 16 vCPUs (AMD EPYC).", "Our DFT code, r²SCAN single point with band energies, 3 runs (66 atoms): from 31 s (16 k-points, bands at 4 k-points) to 75 s (9 k-points, bands at 25 k-points) on 16 vCPUs (AMD EPYC), summing to 2.9 min.", "Our DFT code, HSE06 single point (66 atoms, 4 k-points): 9.6 min on 32 vCPUs (AMD EPYC).", "Our DFT code, r²SCAN DFPT Γ-point phonons, permittivity and Born charges with their ground state (66 atoms, 2×2×2 k-mesh, further k-points of its own for the field's response): 7.6 min on 16 vCPUs (AMD EPYC).", "pydefect, finite-size charge corrections, 19 runs: 2 to 5 s each on 4 vCPUs, summing to 67 s.", "Its runs, timed or not, include those on the perfect crystal, and the semilocal search for the defect's structures."]}}